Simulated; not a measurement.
{"material": "amorphous Al₀.₈Si₀.₂O₀.₃₆N₀.₈₃ on GaN", "family": "amorphous insulators on GaN and silicon carbide", "design": {"channel": "GaN", "host": "Al", "guest": "Si", "share": 0.2, "nitrogen": 0.7}, "what": "one periodic stack of partly crystallised Al₀.₈Si₀.₂O₀.₃₆N₀.₈₃ and GaN(0001), with two interfaces", "formula": "Al53Ga120H18N179O26Si13", "method": "Quenched from the melt with the learned potential PET-MAD, and partly relaxed in r²SCAN with the channel's inner planes held. The barriers use this stack's line-up, HSE06 edges for the channel, and dielectric-dependent PBE0 edges for the vibrating glass. The channel is two mirrored halves, whose backs are capped with hydrogen and face each other across a gap.", "check_against_measurements": {"summary": "Barriers for holes were compared with 18 photoemission values from three groups, mostly of simple oxides on GaN. A change of insulator within one group's values was 0.63 eV off, against 1.03 eV for predicting no change, but among the metal oxides alone it was hardly better than predicting no change. Barriers for electrons failed the same check (1.6 eV off, no better than no change), and oxynitrides, the interface's own dipole and the other properties are unchecked.", "properties": {"barrier for holes": {"bar": "missed, with an error in a change of 0.63 eV, where 0.5 was allowed and predicting no change gives 1.03", "least_change_taken_as_resolved": "0.65 eV"}}, "failed": {"barrier for electrons": "an error in a change of 1.63 eV, against a bar of 0.50 and 1.60 for predicting no change"}}, "known_limit": "Against 12 measured cases on GaN and SiC, ten of this method's conduction edges were within about 0.8 eV, as often high as low. MgO's was about 3 eV too low, and that of an oxide of Al and Ti 1.5 eV too high. So a change in the barrier for electrons between insulators was no better than predicting none.", "caveats": ["By our own rule, a cell is partly crystallised if its cations' strongest Bragg peak is over half a perfect crystal's. Glassy ones have 0.15 to 0.4 of it, and some lie between.", "The hybrid's gaps of these glasses can miss those of real films by about 2 eV either way. Silica's is 9.9 eV against a measured 8.9 (Afanas'ev and Stesmans, 2000), and MgO's barriers on GaN are 2.3 eV for holes and 0.1 for electrons, against a measured 1.2 and 2.8 (Supardan and colleagues, 2019)."], "quench_ps": 13.8, "partly_crystallised": true, "strongest_bragg_peak_of_the_cations": 0.501, "barriers_ev": {"electrons": 1.864, "holes": -0.459}, "r2scan_gap_at_one_k_point_ev": 0.807, "largest_force_left_ev_angstrom": 0.061, "structure_from_learned_potential": {"lattice_angstrom": [[9.567, 5.524, 0.0], [-9.567, 5.524, 0.0], [0.0, 0.0, 45.982]], "sites_fractional": [["Ga", 0.0049, 0.4936, 0.6106], ["Ga", 0.1775, 0.8316, 0.6135], ["Ga", 0.0034, 0.0014, 0.6112], ["Ga", 0.1738, 0.3338, 0.6096], ["Ga", 0.3379, 0.662, 0.6082], ["Ga", 0.3404, 0.1736, 0.6091], ["Ga", 0.5164, 0.5047, 0.6129], ["Ga", 0.6705, 0.8314, 0.607], ["Ga", 0.5128, 0.0013, 0.6096], ["Ga", 0.6781, 0.3363, 0.6079], ["Ga", 0.8494, 0.6722, 0.6113], ["Ga", 0.8419, 0.1678, 0.6078], ["N", 0.1709, 0.665, 0.5969], ["N", 0.3414, 0.002, 0.599], ["N", 0.1706, 0.1653, 0.5953], ["N", 0.346, 0.4985, 0.5968], ["N", 0.5021, 0.831, 0.5951], ["N", 0.5102, 0.3378, 0.5968], ["N", 0.6795, 0.6677, 0.5966], ["N", 0.8372, 0.9973, 0.5953], ["N", 0.6724, 0.1675, 0.5945], ["N", 0.8442, 0.5045, 0.5961], ["N", 0.0137, 0.8378, 0.5977], ["N", 0.0096, 0.3352, 0.5943], ["Ga", 0.1664, 0.6665, 0.554], ["Ga", 0.3336, 0.9997, 0.5546], ["Ga", 0.1663, 0.1663, 0.5535], ["Ga", 0.335, 0.499, 0.5539], ["Ga", 0.4999, 0.8332, 0.5529], ["Ga", 0.5011, 0.3345, 0.5538], ["Ga", 0.6681, 0.6656, 0.5538], ["Ga", 0.8346, 1.0, 0.5531], ["Ga", 0.6672, 0.1666, 0.5528], ["Ga", 0.8354, 0.5012, 0.5536], ["Ga", 0.0021, 0.8342, 0.5546], ["Ga", 0.0015, 0.3342, 0.5529], ["N", 0.0, 0.5, 0.5398], ["N", 0.1667, 0.8333, 0.5398], ["N", 0.0, 0.0, 0.5398], ["N", 0.1667, 0.3333, 0.5398], ["N", 0.3333, 0.6667, 0.5398], ["N", 0.3333, 0.1667, 0.5398], ["N", 0.5, 0.5, 0.5398], ["N", 0.6667, 0.8333, 0.5398], ["N", 0.5, 0.0, 0.5398], ["N", 0.6667, 0.3333, 0.5398], ["N", 0.8333, 0.6667, 0.5398], ["N", 0.8333, 0.1667, 0.5398], ["Ga", 0.0, 0.5, 0.4972], ["Ga", 0.1667, 0.8333, 0.4972], ["Ga", 0.0, 0.0, 0.4972], ["Ga", 0.1667, 0.3333, 0.4972], ["Ga", 0.3333, 0.6667, 0.4972], ["Ga", 0.3333, 0.1667, 0.4972], ["Ga", 0.5, 0.5, 0.4972], ["Ga", 0.6667, 0.8333, 0.4972], ["Ga", 0.5, 0.0, 0.4972], ["Ga", 0.6667, 0.3333, 0.4972], ["Ga", 0.8333, 0.6667, 0.4972], ["Ga", 0.8333, 0.1667, 0.4972], ["N", 0.1667, 0.6667, 0.4833], ["N", 0.3333, 1.0, 0.4833], ["N", 0.1667, 0.1667, 0.4833], ["N", 0.3333, 0.5, 0.4833], ["N", 0.5, 0.8333, 0.4833], ["N", 0.5, 0.3333, 0.4833], ["N", 0.6667, 0.6667, 0.4833], ["N", 0.8333, 1.0, 0.4833], ["N", 0.6667, 0.1667, 0.4833], ["N", 0.8333, 0.5, 0.4833], ["N", 0.0, 0.8333, 0.4833], ["N", 1.0, 0.3333, 0.4833], ["Ga", 0.1667, 0.6667, 0.4407], ["Ga", 0.3333, 1.0, 0.4407], ["Ga", 0.1667, 0.1667, 0.4407], ["Ga", 0.3333, 0.5, 0.4407], ["Ga", 0.5, 0.8333, 0.4407], ["Ga", 0.5, 0.3333, 0.4407], ["Ga", 0.6667, 0.6667, 0.4407], ["Ga", 0.8333, 1.0, 0.4407], ["Ga", 0.6667, 0.1667, 0.4407], ["Ga", 0.8333, 0.5, 0.4407], ["Ga", 0.0, 0.8333, 0.4407], ["Ga", 1.0, 0.3333, 0.4407], ["N", 0.0, 0.5, 0.4268], ["N", 0.1667, 0.8333, 0.4268], ["N", 0.0, 0.0, 0.4268], ["N", 0.1667, 0.3333, 0.4268], ["N", 0.3333, 0.6667, 0.4268], ["N", 0.3333, 0.1667, 0.4268], ["N", 0.5, 0.5, 0.4268], ["N", 0.6667, 0.8333, 0.4268], ["N", 0.5, 0.0, 0.4268], ["N", 0.6667, 0.3333, 0.4268], ["N", 0.8333, 0.6667, 0.4268], ["N", 0.8333, 0.1667, 0.4268], ["Ga", 0.0, 0.5, 0.3843], ["Ga", 0.1667, 0.8333, 0.3843], ["Ga", 0.0, 0.0, 0.3843], ["Ga", 0.1667, 0.3333, 0.3843], ["Ga", 0.3333, 0.6667, 0.3843], ["Ga", 0.3333, 0.1667, 0.3843], ["Ga", 0.5, 0.5, 0.3843], ["Ga", 0.6667, 0.8333, 0.3843], ["Ga", 0.5, 0.0, 0.3843], ["Ga", 0.6667, 0.3333, 0.3843], ["Ga", 0.8333, 0.6667, 0.3843], ["Ga", 0.8333, 0.1667, 0.3843], ["N", 0.1667, 0.6667, 0.3703], ["N", 0.3333, 1.0, 0.3703], ["N", 0.1667, 0.1667, 0.3703], ["N", 0.3333, 0.5, 0.3703], ["N", 0.5, 0.8333, 0.3703], ["N", 0.5, 0.3333, 0.3703], ["N", 0.6667, 0.6667, 0.3703], ["N", 0.8333, 1.0, 0.3703], ["N", 0.6667, 0.1667, 0.3703], ["N", 0.8333, 0.5, 0.3703], ["N", 0.0, 0.8333, 0.3703], ["N", 1.0, 0.3333, 0.3703], ["H", 0.3333, 1.0, 0.3482], ["H", 0.1667, 0.1667, 0.3482], ["H", 0.3333, 0.5, 0.3482], ["H", 0.5, 0.8333, 0.3482], ["H", 0.6667, 0.6667, 0.3482], ["H", 0.6667, 0.1667, 0.3482], ["H", 0.8333, 0.5, 0.3482], ["H", 0.0, 0.8333, 0.3482], ["H", 1.0, 0.3333, 0.3482], ["Ga", 0.9963, 0.5024, 0.001], ["Ga", 0.1587, 0.8332, 0.0006], ["Ga", 0.9953, 0.003, 0.9962], ["Ga", 0.1643, 0.338, 0.0015], ["Ga", 0.3297, 0.6694, 0.9998], ["Ga", 0.3289, 0.1668, 0.0018], ["Ga", 0.4951, 0.503, 0.0012], ["Ga", 0.6635, 0.8354, 0.0007], ["Ga", 0.4983, 0.0032, 0.0007], ["Ga", 0.6634, 0.3327, 0.001], ["Ga", 0.8296, 0.6684, 0.0005], ["Ga", 0.8262, 0.1673, 0.9989], ["N", 0.1643, 0.6692, 0.0144], ["N", 0.3287, 0.9994, 0.0141], ["N", 0.162, 0.1685, 0.0129], ["N", 0.3299, 0.5035, 0.0148], ["N", 0.4965, 0.835, 0.0141], ["N", 0.4963, 0.3353, 0.0142], ["N", 0.6633, 0.6682, 0.0142], ["N", 0.8304, 0.0025, 0.0129], ["N", 0.6623, 0.1674, 0.0152], ["N", 0.8285, 0.5013, 0.0145], ["N", 0.9946, 0.8364, 0.0141], ["N", 0.9957, 0.3332, 0.0141], ["Ga", 0.1667, 0.6671, 0.0567], ["Ga", 0.3329, 0.9994, 0.0567], ["Ga", 0.1651, 0.1661, 0.0561], ["Ga", 0.333, 0.5007, 0.057], ["Ga", 0.4996, 0.8334, 0.0566], ["Ga", 0.5, 0.3337, 0.0568], ["Ga", 0.6668, 0.6671, 0.0567], ["Ga", 0.8338, 0.0007, 0.0557], ["Ga", 0.6667, 0.1667, 0.057], ["Ga", 0.8329, 0.5003, 0.0568], ["Ga", 0.9994, 0.8342, 0.0562], ["Ga", 0.9989, 0.3329, 0.0565], ["N", 0.0, 0.5, 0.0704], ["N", 0.1667, 0.8333, 0.0704], ["N", 0.0, 0.0, 0.0704], ["N", 0.1667, 0.3333, 0.0704], ["N", 0.3333, 0.6667, 0.0704], ["N", 0.3333, 0.1667, 0.0704], ["N", 0.5, 0.5, 0.0704], ["N", 0.6667, 0.8333, 0.0704], ["N", 0.5, 0.0, 0.0704], ["N", 0.6667, 0.3333, 0.0704], ["N", 0.8333, 0.6667, 0.0704], ["N", 0.8333, 0.1667, 0.0704], ["Ga", 0.0, 0.5, 0.113], ["Ga", 0.1667, 0.8333, 0.113], ["Ga", 0.0, 0.0, 0.113], ["Ga", 0.1667, 0.3333, 0.113], ["Ga", 0.3333, 0.6667, 0.113], ["Ga", 0.3333, 0.1667, 0.113], ["Ga", 0.5, 0.5, 0.113], ["Ga", 0.6667, 0.8333, 0.113], ["Ga", 0.5, 0.0, 0.113], ["Ga", 0.6667, 0.3333, 0.113], ["Ga", 0.8333, 0.6667, 0.113], ["Ga", 0.8333, 0.1667, 0.113], ["N", 0.1667, 0.6667, 0.1269], ["N", 0.3333, 1.0, 0.1269], ["N", 0.1667, 0.1667, 0.1269], ["N", 0.3333, 0.5, 0.1269], ["N", 0.5, 0.8333, 0.1269], ["N", 0.5, 0.3333, 0.1269], ["N", 0.6667, 0.6667, 0.1269], ["N", 0.8333, 1.0, 0.1269], ["N", 0.6667, 0.1667, 0.1269], ["N", 0.8333, 0.5, 0.1269], ["N", 0.0, 0.8333, 0.1269], ["N", 1.0, 0.3333, 0.1269], ["Ga", 0.1667, 0.6667, 0.1694], ["Ga", 0.3333, 1.0, 0.1694], ["Ga", 0.1667, 0.1667, 0.1694], ["Ga", 0.3333, 0.5, 0.1694], ["Ga", 0.5, 0.8333, 0.1694], ["Ga", 0.5, 0.3333, 0.1694], ["Ga", 0.6667, 0.6667, 0.1694], ["Ga", 0.8333, 1.0, 0.1694], ["Ga", 0.6667, 0.1667, 0.1694], ["Ga", 0.8333, 0.5, 0.1694], ["Ga", 0.0, 0.8333, 0.1694], ["Ga", 1.0, 0.3333, 0.1694], ["N", 0.0, 0.5, 0.1834], ["N", 0.1667, 0.8333, 0.1834], ["N", 0.0, 0.0, 0.1834], ["N", 0.1667, 0.3333, 0.1834], ["N", 0.3333, 0.6667, 0.1834], ["N", 0.3333, 0.1667, 0.1834], ["N", 0.5, 0.5, 0.1834], ["N", 0.6667, 0.8333, 0.1834], ["N", 0.5, 0.0, 0.1834], ["N", 0.6667, 0.3333, 0.1834], ["N", 0.8333, 0.6667, 0.1834], ["N", 0.8333, 0.1667, 0.1834], ["Ga", 0.0, 0.5, 0.2259], ["Ga", 0.1667, 0.8333, 0.2259], ["Ga", 0.0, 0.0, 0.2259], ["Ga", 0.1667, 0.3333, 0.2259], ["Ga", 0.3333, 0.6667, 0.2259], ["Ga", 0.3333, 0.1667, 0.2259], ["Ga", 0.5, 0.5, 0.2259], ["Ga", 0.6667, 0.8333, 0.2259], ["Ga", 0.5, 0.0, 0.2259], ["Ga", 0.6667, 0.3333, 0.2259], ["Ga", 0.8333, 0.6667, 0.2259], ["Ga", 0.8333, 0.1667, 0.2259], ["N", 0.1667, 0.6667, 0.2399], ["N", 0.3333, 1.0, 0.2399], ["N", 0.1667, 0.1667, 0.2399], ["N", 0.3333, 0.5, 0.2399], ["N", 0.5, 0.8333, 0.2399], ["N", 0.5, 0.3333, 0.2399], ["N", 0.6667, 0.6667, 0.2399], ["N", 0.8333, 1.0, 0.2399], ["N", 0.6667, 0.1667, 0.2399], ["N", 0.8333, 0.5, 0.2399], ["N", 0.0, 0.8333, 0.2399], ["N", 1.0, 0.3333, 0.2399], ["H", 0.3333, 1.0, 0.262], ["H", 0.1667, 0.1667, 0.262], ["H", 0.3333, 0.5, 0.262], ["H", 0.5, 0.8333, 0.262], ["H", 0.6667, 0.6667, 0.262], ["H", 0.6667, 0.1667, 0.262], ["H", 0.8333, 0.5, 0.262], ["H", 0.0, 0.8333, 0.262], ["H", 1.0, 0.3333, 0.262], ["N", 0.3193, 0.0032, 0.9062], ["O", 0.2797, 0.781, 0.8065], ["Al", 0.9948, 0.6454, 0.7383], ["Al", 0.2485, 0.8984, 0.779], ["Al", 0.493, 0.6664, 0.7813], ["N", 0.8442, 0.1809, 0.6478], ["N", 0.399, 0.5218, 0.7015], ["Al", 0.1114, 0.2324, 0.7208], ["O", 0.6201, 0.3025, 0.8556], ["Al", 0.2399, 0.6464, 0.7814], ["Al", 0.1549, 0.6675, 0.9436], ["N", 0.019, 0.3935, 0.8011], ["Si", 0.0381, 0.7743, 0.6761], ["N", 0.8703, 0.6665, 0.6538], ["Al", 0.1576, 0.3514, 0.8949], ["N", 0.9931, 0.5098, 0.9597], ["N", 0.7153, 0.8204, 0.8523], ["N", 0.3263, 0.4869, 0.9094], ["N", 0.9501, 0.4759, 0.8519], ["Al", 0.5628, 0.7715, 0.8813], ["N", 0.2053, 0.0157, 0.7511], ["Al", 0.4808, 0.9979, 0.8918], ["Al", 0.4819, 0.4865, 0.8941], ["Al", 0.6929, 0.1854, 0.6617], ["N", 0.1514, 0.8341, 0.9581], ["O", 0.4411, 0.9689, 0.8518], ["Al", 0.296, 0.9965, 0.843], ["N", 0.7811, 0.4564, 0.8055], ["Al", 0.2526, 0.0522, 0.7118], ["N", 0.557, 0.846, 0.8012], ["N", 0.1512, 0.3126, 0.6511], ["N", 0.1561, 0.1792, 0.8987], ["N", 0.8493, 0.201, 0.8504], ["Al", 0.8178, 0.1184, 0.7176], ["N", 0.3177, 0.5357, 0.7996], ["Si", 0.0525, 0.9016, 0.8292], ["N", 0.4676, 0.2857, 0.7974], ["Si", 0.6274, 0.9207, 0.6688], ["O", 0.0008, 0.6412, 0.6979], ["N", 0.8175, 0.1938, 0.9584], ["N", 0.2343, 0.2065, 0.6974], ["Al", 0.9001, 0.5978, 0.8313], ["O", 0.9056, 0.7444, 0.7456], ["Al", 0.9963, 0.3788, 0.7313], ["Si", 0.9477, 0.1132, 0.7683], ["N", 0.4902, 0.8164, 0.6912], ["N", 0.5423, 0.529, 0.6557], ["Al", 0.3361, 0.5149, 0.8395], ["N", 0.8808, 0.2138, 0.7546], ["N", 0.3196, 0.1689, 0.8551], ["Al", 0.6489, 0.3287, 0.8939], ["O", 0.6979, 0.1718, 0.7001], ["N", 0.5478, 0.006, 0.6512], ["Al", 0.1719, 0.6155, 0.6682], ["N", 0.3284, 0.6669, 0.9569], ["O", 0.9358, 0.76, 0.813], ["Al", 0.8137, 0.7593, 0.8847], ["Al", 0.2422, 0.1349, 0.7836], ["Al", 0.827, 0.4995, 0.9459], ["N", 0.993, 0.9798, 0.956], ["O", 0.1694, 0.3791, 0.96], ["N", 0.1171, 0.6691, 0.9061], ["O", 0.8114, 0.4695, 0.9077], ["O", 0.6568, 0.5156, 0.7504], ["Al", 0.4272, 0.8255, 0.8289], ["Al", 0.7083, 0.4074, 0.7309], ["O", 0.7915, 0.6234, 0.8589], ["N", 0.5046, 0.0112, 0.9581], ["Al", 0.6537, 0.6694, 0.9438], ["O", 0.3244, 0.2164, 0.6484], ["N", 0.0559, 0.9034, 0.6988], ["Al", 0.1631, 0.3743, 0.7849], ["O", 0.4356, 0.0183, 0.7785], ["Al", 0.8555, 0.4899, 0.669], ["Al", 0.8316, 0.1835, 0.8934], ["Al", 0.5245, 0.8115, 0.7308], ["N", 0.9573, 0.0451, 0.7336], ["Al", 0.6475, 0.6245, 0.841], ["Al", 0.995, 0.0325, 0.916], ["Al", 0.4726, 0.3114, 0.8387], ["Si", 0.0049, 0.3614, 0.8384], ["N", 0.4908, 0.3308, 0.9076], ["N", 0.6543, 0.1698, 0.9069], ["Al", 0.0243, 0.9227, 0.7387], ["N", 0.0167, 0.0155, 0.6524], ["N", 0.0066, 0.4692, 0.6539], ["Al", 0.3204, 0.1694, 0.8957], ["Si", 0.1631, 0.1671, 0.6615], ["Al", 0.8529, 0.0197, 0.8567], ["Al", 0.1356, 0.8326, 0.8935], ["Al", 0.9876, 0.346, 0.9466], ["Al", 0.3829, 0.9056, 0.6753], ["O", 0.7701, 0.9807, 0.6895], ["Al", 0.7488, 0.2976, 0.8324], ["O", 0.3523, 0.1667, 0.9606], ["O", 0.7491, 0.7369, 0.6957], ["N", 0.6338, 0.6398, 0.8014], ["O", 0.4182, 0.6932, 0.8535], ["N", 0.8258, 0.6684, 0.9571], ["Al", 0.6485, 0.0168, 0.7823], ["N", 0.4781, 0.4762, 0.8527], ["N", 0.158, 0.3611, 0.8526], ["Si", 0.5389, 0.1902, 0.7811], ["N", 0.3891, 0.0193, 0.7028], ["O", 0.3261, 0.64, 0.649], ["N", 0.5827, 0.244, 0.7465], ["N", 0.6565, 0.3297, 0.9583], ["N", 0.994, 0.3489, 0.9068], ["Al", 0.7277, 0.6811, 0.7347], ["Si", 0.9856, 0.8286, 0.9457], ["N", 0.1706, 0.3993, 0.7435], ["N", 0.6353, 0.6673, 0.9036], ["Al", 0.8521, 0.3502, 0.7801], ["N", 0.205, 0.989, 0.8078], ["Si", 0.9959, 0.3039, 0.6627], ["Al", 0.983, 0.5061, 0.8914], ["N", 0.9841, 0.2695, 0.6994], ["Si", 0.6615, 0.1712, 0.9455], ["O", 0.1871, 0.5772, 0.7045], ["N", 0.8507, 0.0297, 0.8964], ["Si", 0.7054, 0.5956, 0.6743], ["O", 0.6368, 0.807, 0.6476], ["O", 0.8157, 0.9945, 0.7884], ["Si", 0.2918, 0.5444, 0.7246], ["O", 0.6317, 0.7536, 0.7478], ["Al", 0.3844, 0.3785, 0.679], ["N", 0.1279, 0.8531, 0.8555], ["Al", 0.5466, 0.0991, 0.7239], ["Al", 0.4672, 0.6493, 0.6711], ["N", 0.0031, 0.0192, 0.8404], ["Al", 0.1518, 0.175, 0.856], ["N", 0.4797, 0.4989, 0.9588], ["N", 0.6814, 0.188, 0.7978], ["O", 0.7095, 0.3416, 0.6481], ["O", 0.1442, 0.7221, 0.7611], ["Si", 0.3273, 0.5101, 0.9452], ["Al", 0.717, 0.8346, 0.8094], ["Al", 0.9036, 0.9284, 0.6852], ["N", 0.5105, 0.8632, 0.905], ["N", 0.977, 0.845, 0.9083], ["N", 0.189, 0.7971, 0.6575], ["N", 0.7167, 0.4763, 0.6949], ["Al", 0.5001, 0.8391, 0.9432], ["O", 0.6303, 0.8046, 0.9601], ["N", 0.371, 0.6763, 0.7503], ["Al", 0.3258, 0.0005, 0.9462], ["Al", 0.6424, 0.4826, 0.7884], ["Al", 0.4906, 0.3336, 0.9474], ["N", 0.1113, 0.1893, 0.7834], ["N", 0.8933, 0.4584, 0.7439], ["O", 0.6154, 0.9917, 0.742]]}, "structure_after_r2scan": {"lattice_angstrom": [[9.567, 5.524, 0.0], [-9.567, 5.524, 0.0], [0.0, 0.0, 45.982]], "sites_fractional": [["Ga", 0.0023, 0.492, 0.6107], ["Ga", 0.1752, 0.83, 0.6137], ["Ga", 0.002, 0.0015, 0.6124], ["Ga", 0.1709, 0.3327, 0.6095], ["Ga", 0.3363, 0.6608, 0.6082], ["Ga", 0.3384, 0.1733, 0.6094], ["Ga", 0.5141, 0.5036, 0.6133], ["Ga", 0.6687, 0.8299, 0.6072], ["Ga", 0.5107, 0.9999, 0.6095], ["Ga", 0.6759, 0.3353, 0.6078], ["Ga", 0.8471, 0.6712, 0.6115], ["Ga", 0.8392, 0.1668, 0.6081], ["N", 0.169, 0.6636, 0.5968], ["N", 0.3392, 0.0013, 0.599], ["N", 0.1685, 0.1644, 0.5954], ["N", 0.3441, 0.4973, 0.5967], ["N", 0.5006, 0.8297, 0.595], ["N", 0.5083, 0.3369, 0.5967], ["N", 0.6774, 0.6664, 0.5966], ["N", 0.8358, 0.9964, 0.5957], ["N", 0.6703, 0.1666, 0.5944], ["N", 0.8424, 0.5038, 0.596], ["N", 0.0119, 0.8376, 0.5981], ["N", 0.0069, 0.334, 0.5942], ["Ga", 0.1661, 0.6663, 0.5542], ["Ga", 0.3334, 0.9997, 0.5548], ["Ga", 0.1659, 0.166, 0.5537], ["Ga", 0.3349, 0.4988, 0.5541], ["Ga", 0.4998, 0.8331, 0.553], ["Ga", 0.5009, 0.3346, 0.554], ["Ga", 0.668, 0.6655, 0.554], ["Ga", 0.8346, 0.9999, 0.5535], ["Ga", 0.667, 0.1666, 0.5529], ["Ga", 0.8353, 0.5013, 0.5537], ["Ga", 0.002, 0.8345, 0.555], ["Ga", 0.0011, 0.3341, 0.553], ["N", 0.0, 0.5, 0.5398], ["N", 0.1667, 0.8333, 0.5398], ["N", 0.0, 0.0, 0.5398], ["N", 0.1667, 0.3333, 0.5398], ["N", 0.3333, 0.6667, 0.5398], ["N", 0.3333, 0.1667, 0.5398], ["N", 0.5, 0.5, 0.5398], ["N", 0.6667, 0.8333, 0.5398], ["N", 0.5, 0.0, 0.5398], ["N", 0.6667, 0.3333, 0.5398], ["N", 0.8333, 0.6667, 0.5398], ["N", 0.8333, 0.1667, 0.5398], ["Ga", 0.0, 0.5, 0.4972], ["Ga", 0.1667, 0.8333, 0.4972], ["Ga", 0.0, 0.0, 0.4972], ["Ga", 0.1667, 0.3333, 0.4972], ["Ga", 0.3333, 0.6667, 0.4972], ["Ga", 0.3333, 0.1667, 0.4972], ["Ga", 0.5, 0.5, 0.4972], ["Ga", 0.6667, 0.8333, 0.4972], ["Ga", 0.5, 0.0, 0.4972], ["Ga", 0.6667, 0.3333, 0.4972], ["Ga", 0.8333, 0.6667, 0.4972], ["Ga", 0.8333, 0.1667, 0.4972], ["N", 0.1667, 0.6667, 0.4833], ["N", 0.3333, 1.0, 0.4833], ["N", 0.1667, 0.1667, 0.4833], ["N", 0.3333, 0.5, 0.4833], ["N", 0.5, 0.8333, 0.4833], ["N", 0.5, 0.3333, 0.4833], ["N", 0.6667, 0.6667, 0.4833], ["N", 0.8333, 1.0, 0.4833], ["N", 0.6667, 0.1667, 0.4833], ["N", 0.8333, 0.5, 0.4833], ["N", 0.0, 0.8333, 0.4833], ["N", 1.0, 0.3333, 0.4833], ["Ga", 0.1667, 0.6667, 0.4407], ["Ga", 0.3333, 1.0, 0.4407], ["Ga", 0.1667, 0.1667, 0.4407], ["Ga", 0.3333, 0.5, 0.4407], ["Ga", 0.5, 0.8333, 0.4407], ["Ga", 0.5, 0.3333, 0.4407], ["Ga", 0.6667, 0.6667, 0.4407], ["Ga", 0.8333, 1.0, 0.4407], ["Ga", 0.6667, 0.1667, 0.4407], ["Ga", 0.8333, 0.5, 0.4407], ["Ga", 0.0, 0.8333, 0.4407], ["Ga", 1.0, 0.3333, 0.4407], ["N", 0.0, 0.5, 0.4268], ["N", 0.1667, 0.8333, 0.4268], ["N", 0.0, 0.0, 0.4268], ["N", 0.1667, 0.3333, 0.4268], ["N", 0.3333, 0.6667, 0.4268], ["N", 0.3333, 0.1667, 0.4268], ["N", 0.5, 0.5, 0.4268], ["N", 0.6667, 0.8333, 0.4268], ["N", 0.5, 0.0, 0.4268], ["N", 0.6667, 0.3333, 0.4268], ["N", 0.8333, 0.6667, 0.4268], ["N", 0.8333, 0.1667, 0.4268], ["Ga", 0.0, 0.5, 0.3843], ["Ga", 0.1667, 0.8333, 0.3843], ["Ga", 0.0, 0.0, 0.3843], ["Ga", 0.1667, 0.3333, 0.3843], ["Ga", 0.3333, 0.6667, 0.3843], ["Ga", 0.3333, 0.1667, 0.3843], ["Ga", 0.5, 0.5, 0.3843], ["Ga", 0.6667, 0.8333, 0.3843], ["Ga", 0.5, 0.0, 0.3843], ["Ga", 0.6667, 0.3333, 0.3843], ["Ga", 0.8333, 0.6667, 0.3843], ["Ga", 0.8333, 0.1667, 0.3843], ["N", 0.1667, 0.6667, 0.3703], ["N", 0.3333, 1.0, 0.3703], ["N", 0.1667, 0.1667, 0.3703], ["N", 0.3333, 0.5, 0.3703], ["N", 0.5, 0.8333, 0.3703], ["N", 0.5, 0.3333, 0.3703], ["N", 0.6667, 0.6667, 0.3703], ["N", 0.8333, 1.0, 0.3703], ["N", 0.6667, 0.1667, 0.3703], ["N", 0.8333, 0.5, 0.3703], ["N", 0.0, 0.8333, 0.3703], ["N", 1.0, 0.3333, 0.3703], ["H", 0.3333, 1.0, 0.3482], ["H", 0.1667, 0.1667, 0.3482], ["H", 0.3333, 0.5, 0.3482], ["H", 0.5, 0.8333, 0.3482], ["H", 0.6667, 0.6667, 0.3482], ["H", 0.6667, 0.1667, 0.3482], ["H", 0.8333, 0.5, 0.3482], ["H", 0.0, 0.8333, 0.3482], ["H", 1.0, 0.3333, 0.3482], ["Ga", 0.9938, 0.5013, 0.0007], ["Ga", 0.156, 0.8321, 0.0003], ["Ga", 0.993, 0.0013, 0.9959], ["Ga", 0.162, 0.3372, 0.0014], ["Ga", 0.3273, 0.6681, 0.9995], ["Ga", 0.3269, 0.1657, 0.0016], ["Ga", 0.4926, 0.5018, 0.0009], ["Ga", 0.6612, 0.8342, 0.0003], ["Ga", 0.4961, 0.0022, 0.0005], ["Ga", 0.661, 0.3314, 0.0006], ["Ga", 0.8272, 0.6674, 0.0002], ["Ga", 0.8237, 0.1666, 0.9987], ["N", 0.1622, 0.6682, 0.0143], ["N", 0.3265, 0.9984, 0.0141], ["N", 0.1602, 0.1679, 0.0127], ["N", 0.3279, 0.5027, 0.0147], ["N", 0.4945, 0.8341, 0.0139], ["N", 0.4943, 0.3345, 0.0141], ["N", 0.6612, 0.6674, 0.0141], ["N", 0.8283, 0.0014, 0.0127], ["N", 0.6599, 0.1666, 0.0152], ["N", 0.8261, 0.5003, 0.0144], ["N", 0.9922, 0.8351, 0.014], ["N", 0.9937, 0.3325, 0.0141], ["Ga", 0.1665, 0.6671, 0.0564], ["Ga", 0.3326, 0.9993, 0.0565], ["Ga", 0.1648, 0.1661, 0.0559], ["Ga", 0.3327, 0.5007, 0.0569], ["Ga", 0.4993, 0.8334, 0.0564], ["Ga", 0.4998, 0.3337, 0.0566], ["Ga", 0.6666, 0.667, 0.0565], ["Ga", 0.8334, 0.0005, 0.0555], ["Ga", 0.6663, 0.1666, 0.0568], ["Ga", 0.8325, 0.5003, 0.0566], ["Ga", 0.999, 0.8339, 0.0561], ["Ga", 0.9987, 0.3329, 0.0564], ["N", 0.0, 0.5, 0.0704], ["N", 0.1667, 0.8333, 0.0704], ["N", 0.0, 0.0, 0.0704], ["N", 0.1667, 0.3333, 0.0704], ["N", 0.3333, 0.6667, 0.0704], ["N", 0.3333, 0.1667, 0.0704], ["N", 0.5, 0.5, 0.0704], ["N", 0.6667, 0.8333, 0.0704], ["N", 0.5, 0.0, 0.0704], ["N", 0.6667, 0.3333, 0.0704], ["N", 0.8333, 0.6667, 0.0704], ["N", 0.8333, 0.1667, 0.0704], ["Ga", 0.0, 0.5, 0.113], ["Ga", 0.1667, 0.8333, 0.113], ["Ga", 0.0, 0.0, 0.113], ["Ga", 0.1667, 0.3333, 0.113], ["Ga", 0.3333, 0.6667, 0.113], ["Ga", 0.3333, 0.1667, 0.113], ["Ga", 0.5, 0.5, 0.113], ["Ga", 0.6667, 0.8333, 0.113], ["Ga", 0.5, 0.0, 0.113], ["Ga", 0.6667, 0.3333, 0.113], ["Ga", 0.8333, 0.6667, 0.113], ["Ga", 0.8333, 0.1667, 0.113], ["N", 0.1667, 0.6667, 0.1269], ["N", 0.3333, 1.0, 0.1269], ["N", 0.1667, 0.1667, 0.1269], ["N", 0.3333, 0.5, 0.1269], ["N", 0.5, 0.8333, 0.1269], ["N", 0.5, 0.3333, 0.1269], ["N", 0.6667, 0.6667, 0.1269], ["N", 0.8333, 1.0, 0.1269], ["N", 0.6667, 0.1667, 0.1269], ["N", 0.8333, 0.5, 0.1269], ["N", 0.0, 0.8333, 0.1269], ["N", 1.0, 0.3333, 0.1269], ["Ga", 0.1667, 0.6667, 0.1694], ["Ga", 0.3333, 1.0, 0.1694], ["Ga", 0.1667, 0.1667, 0.1694], ["Ga", 0.3333, 0.5, 0.1694], ["Ga", 0.5, 0.8333, 0.1694], ["Ga", 0.5, 0.3333, 0.1694], ["Ga", 0.6667, 0.6667, 0.1694], ["Ga", 0.8333, 1.0, 0.1694], ["Ga", 0.6667, 0.1667, 0.1694], ["Ga", 0.8333, 0.5, 0.1694], ["Ga", 0.0, 0.8333, 0.1694], ["Ga", 1.0, 0.3333, 0.1694], ["N", 0.0, 0.5, 0.1834], ["N", 0.1667, 0.8333, 0.1834], ["N", 0.0, 0.0, 0.1834], ["N", 0.1667, 0.3333, 0.1834], ["N", 0.3333, 0.6667, 0.1834], ["N", 0.3333, 0.1667, 0.1834], ["N", 0.5, 0.5, 0.1834], ["N", 0.6667, 0.8333, 0.1834], ["N", 0.5, 0.0, 0.1834], ["N", 0.6667, 0.3333, 0.1834], ["N", 0.8333, 0.6667, 0.1834], ["N", 0.8333, 0.1667, 0.1834], ["Ga", 0.0, 0.5, 0.2259], ["Ga", 0.1667, 0.8333, 0.2259], ["Ga", 0.0, 0.0, 0.2259], ["Ga", 0.1667, 0.3333, 0.2259], ["Ga", 0.3333, 0.6667, 0.2259], ["Ga", 0.3333, 0.1667, 0.2259], ["Ga", 0.5, 0.5, 0.2259], ["Ga", 0.6667, 0.8333, 0.2259], ["Ga", 0.5, 0.0, 0.2259], ["Ga", 0.6667, 0.3333, 0.2259], ["Ga", 0.8333, 0.6667, 0.2259], ["Ga", 0.8333, 0.1667, 0.2259], ["N", 0.1667, 0.6667, 0.2399], ["N", 0.3333, 1.0, 0.2399], ["N", 0.1667, 0.1667, 0.2399], ["N", 0.3333, 0.5, 0.2399], ["N", 0.5, 0.8333, 0.2399], ["N", 0.5, 0.3333, 0.2399], ["N", 0.6667, 0.6667, 0.2399], ["N", 0.8333, 1.0, 0.2399], ["N", 0.6667, 0.1667, 0.2399], ["N", 0.8333, 0.5, 0.2399], ["N", 0.0, 0.8333, 0.2399], ["N", 1.0, 0.3333, 0.2399], ["H", 0.3333, 1.0, 0.262], ["H", 0.1667, 0.1667, 0.262], ["H", 0.3333, 0.5, 0.262], ["H", 0.5, 0.8333, 0.262], ["H", 0.6667, 0.6667, 0.262], ["H", 0.6667, 0.1667, 0.262], ["H", 0.8333, 0.5, 0.262], ["H", 0.0, 0.8333, 0.262], ["H", 1.0, 0.3333, 0.262], ["N", 0.3136, 0.9993, 0.906], ["O", 0.2765, 0.7792, 0.806], ["Al", 0.9931, 0.6444, 0.7384], ["Al", 0.2476, 0.8976, 0.7787], ["Al", 0.4888, 0.6639, 0.781], ["N", 0.8387, 0.1807, 0.6478], ["N", 0.3992, 0.5219, 0.7019], ["Al", 0.1094, 0.233, 0.7214], ["O", 0.6127, 0.2968, 0.8554], ["Al", 0.2393, 0.6468, 0.7806], ["Al", 0.15, 0.665, 0.9431], ["N", 0.0129, 0.389, 0.8012], ["Si", 0.0369, 0.7739, 0.6764], ["N", 0.8692, 0.6668, 0.654], ["Al", 0.1513, 0.3464, 0.8944], ["N", 0.9886, 0.5075, 0.9595], ["N", 0.7084, 0.8163, 0.8522], ["N", 0.3201, 0.4808, 0.9093], ["N", 0.9425, 0.4714, 0.8516], ["Al", 0.5568, 0.7675, 0.881], ["N", 0.208, 0.0172, 0.7508], ["Al", 0.4745, 0.993, 0.8914], ["Al", 0.4757, 0.4821, 0.8935], ["Al", 0.6868, 0.1847, 0.6617], ["N", 0.1474, 0.8317, 0.9579], ["O", 0.4355, 0.9645, 0.8516], ["Al", 0.2902, 0.9921, 0.8426], ["N", 0.7736, 0.4514, 0.8053], ["Al", 0.2513, 0.0526, 0.7114], ["N", 0.5515, 0.8422, 0.8012], ["N", 0.1446, 0.3126, 0.6505], ["N", 0.1506, 0.1751, 0.8982], ["N", 0.8434, 0.1968, 0.8502], ["Al", 0.8107, 0.118, 0.7174], ["N", 0.3123, 0.5334, 0.7991], ["Si", 0.0482, 0.897, 0.8286], ["N", 0.4608, 0.2818, 0.7969], ["Si", 0.6257, 0.9201, 0.6687], ["O", 0.9972, 0.6389, 0.6978], ["N", 0.8136, 0.1929, 0.9584], ["N", 0.2339, 0.21, 0.6975], ["Al", 0.893, 0.5929, 0.8308], ["O", 0.9065, 0.7452, 0.7458], ["Al", 0.9912, 0.3763, 0.7315], ["Si", 0.9412, 0.1076, 0.7674], ["N", 0.4883, 0.8158, 0.6909], ["N", 0.542, 0.5303, 0.6559], ["Al", 0.3295, 0.5103, 0.8389], ["N", 0.8777, 0.2114, 0.754], ["N", 0.3136, 0.1643, 0.8549], ["Al", 0.6433, 0.3244, 0.8934], ["O", 0.6939, 0.173, 0.6998], ["N", 0.545, 0.0043, 0.6509], ["Al", 0.1694, 0.6147, 0.6679], ["N", 0.3242, 0.664, 0.9567], ["O", 0.9339, 0.7545, 0.8124], ["Al", 0.8075, 0.7571, 0.8839], ["Al", 0.2409, 0.135, 0.7833], ["Al", 0.8228, 0.497, 0.9454], ["N", 0.9888, 0.9767, 0.9558], ["O", 0.165, 0.3775, 0.9601], ["N", 0.1099, 0.6656, 0.906], ["O", 0.8052, 0.4643, 0.9074], ["O", 0.6556, 0.5173, 0.7505], ["Al", 0.4204, 0.8198, 0.8289], ["Al", 0.7053, 0.4085, 0.7309], ["O", 0.7858, 0.6212, 0.8585], ["N", 0.5007, 0.0085, 0.958], ["Al", 0.6491, 0.6668, 0.9432], ["O", 0.324, 0.2211, 0.6482], ["N", 0.0591, 0.9035, 0.6992], ["Al", 0.1568, 0.3718, 0.7844], ["O", 0.4374, 0.0153, 0.7773], ["Al", 0.8521, 0.4896, 0.6694], ["Al", 0.8268, 0.1803, 0.8927], ["Al", 0.5242, 0.8116, 0.7305], ["N", 0.9545, 0.0407, 0.7319], ["Al", 0.641, 0.6205, 0.8405], ["Al", 0.9887, 0.0287, 0.9153], ["Al", 0.4662, 0.3063, 0.8383], ["Si", 0.9987, 0.3574, 0.8382], ["N", 0.4854, 0.3268, 0.9073], ["N", 0.6487, 0.1657, 0.9067], ["Al", 0.0268, 0.9225, 0.739], ["N", 0.0166, 0.0189, 0.6537], ["N", 0.0024, 0.4688, 0.6536], ["Al", 0.3143, 0.165, 0.8952], ["Si", 0.1632, 0.1731, 0.6618], ["Al", 0.8474, 0.0154, 0.8564], ["Al", 0.13, 0.8289, 0.8929], ["Al", 0.9832, 0.3441, 0.946], ["Al", 0.3813, 0.9043, 0.6754], ["O", 0.7667, 0.9809, 0.6896], ["Al", 0.7432, 0.295, 0.8321], ["O", 0.3494, 0.1639, 0.9606], ["O", 0.7512, 0.7393, 0.6965], ["N", 0.6286, 0.6375, 0.8011], ["O", 0.4109, 0.6878, 0.8534], ["N", 0.8212, 0.6655, 0.9569], ["Al", 0.6321, 0.0109, 0.7821], ["N", 0.4716, 0.4714, 0.8523], ["N", 0.1521, 0.3565, 0.8522], ["Si", 0.536, 0.1896, 0.7806], ["N", 0.3887, 0.0224, 0.7017], ["O", 0.3235, 0.6388, 0.6487], ["N", 0.5787, 0.2448, 0.7461], ["N", 0.6523, 0.3273, 0.9581], ["N", 0.989, 0.3459, 0.9064], ["Al", 0.7286, 0.6845, 0.7357], ["Si", 0.9809, 0.8256, 0.9452], ["N", 0.167, 0.4019, 0.7431], ["N", 0.6291, 0.6631, 0.9033], ["Al", 0.8475, 0.3463, 0.78], ["N", 0.2019, 0.9869, 0.8074], ["Si", 0.9912, 0.303, 0.6629], ["Al", 0.9774, 0.5029, 0.8909], ["N", 0.9806, 0.2689, 0.6993], ["Si", 0.6571, 0.1685, 0.9451], ["O", 0.1917, 0.5832, 0.7038], ["N", 0.8439, 0.0255, 0.8962], ["Si", 0.7054, 0.5995, 0.6748], ["O", 0.6343, 0.8064, 0.6475], ["O", 0.8112, 0.989, 0.7873], ["Si", 0.2905, 0.5458, 0.7245], ["O", 0.6302, 0.755, 0.7479], ["Al", 0.3936, 0.3798, 0.6808], ["N", 0.123, 0.849, 0.8552], ["Al", 0.5433, 0.0999, 0.7237], ["Al", 0.4635, 0.6479, 0.6712], ["N", 0.9962, 0.0132, 0.8399], ["Al", 0.1448, 0.1686, 0.8556], ["N", 0.475, 0.4955, 0.9586], ["N", 0.6767, 0.185, 0.7975], ["O", 0.7045, 0.3411, 0.6479], ["O", 0.1442, 0.7221, 0.7604], ["Si", 0.3227, 0.5069, 0.9449], ["Al", 0.7122, 0.8331, 0.8092], ["Al", 0.9081, 0.9375, 0.6882], ["N", 0.5029, 0.858, 0.9047], ["N", 0.9704, 0.8414, 0.9079], ["N", 0.1863, 0.7954, 0.6571], ["N", 0.7115, 0.4755, 0.6947], ["Al", 0.4954, 0.8363, 0.9427], ["O", 0.6253, 0.8012, 0.9599], ["N", 0.3705, 0.6777, 0.75], ["Al", 0.3211, 0.9975, 0.9458], ["Al", 0.6371, 0.4798, 0.7883], ["Al", 0.4859, 0.3306, 0.9469], ["N", 0.1078, 0.1873, 0.7813], ["N", 0.8892, 0.4568, 0.7437], ["O", 0.6139, 0.9923, 0.7411]]}, "definitions": "The barrier for holes is the channel's valence edge less the insulator's, and that for electrons is the insulator's conduction edge less the channel's. By our own rule, the glass's valence edge passes over one filled level for every 20 anions, which in oxides usually puts it 0.2 to 0.7 eV under the highest, and with nitrogen can put it further. Its conduction edge passes over up to as many empty levels that are spread over fewer than ten atoms.", "run_times": ["r²SCAN and HSE06 on the channel's crystal (4 atoms): 11 s on 16 vCPUs (Intel Xeon).", "melt, quench and vibrations of the glass with PET-MAD, 6 runs (131 atoms): 1,709 to 1,812 s each on 4 vCPUs (Intel Xeon).", "r²SCAN relaxation of the glass in the DFT code, 6 runs (131 atoms): 104 to 210 s each on 16 vCPUs (AMD EPYC, Intel Xeon).", "levels of the glass in the DFT code, once with HSE06 and twice with dielectric-dependent PBE0, 6 runs (131 atoms): 132 to 283 s each on 16 vCPUs (AMD EPYC).", "melt and quench of the insulator on the channel with PET-MAD, 10 runs (319 atoms): 849 to 1,634 s each on 16 vCPUs (AMD EPYC, Intel Xeon).", "r²SCAN relaxation of the stack in the DFT code, 10 runs (409 atoms): 295 to 2,031 s each on 16 vCPUs (AMD EPYC, Intel Xeon)."]}